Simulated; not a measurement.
{"formula": "AgPtF6", "space_group": "C2/m", "property": "relaxed structure and formation energy", "method": {"name": "r²SCAN", "program": "our DFT code", "known_error": "On oxides and halides in our tests, it missed measured formation enthalpies by 0.07 eV per atom and volumes by 1% on average. Its competing phases and elements may have used any of our builds. Put on one zero, their energies agreed within 0.13 meV per atom in nine of ten, but about one magnetic run in fifty ended in another state."}, "notes": ["The values with spin–orbit coupling rest on a further run, with no atom moved and the spins started along c. All the others leave it out. In our tests on six compounds, our DFT code and VASP differed by 0.01 eV per atom on average in the coupling's effect on the formation energy.", "The hull is built from a list of measured and predicted phases of these elements, in the same method. Most of those were relaxed by a learned potential and then loosely by DFT, which in a few left the potential's cell as it was.", "In our tests the cohesive energies of 22 transition metals missed by 0.4 eV per atom on average, and a compound carries its elements' errors in proportion.", "A label such as F1 counts that element's sites, in the structure's order.", "The formation energy is relative to fcc Ag, fcc Pt and F₂ molecules.", "Its gap is called direct or indirect in the zone of the magnetic cell, which is twice as large as the crystal's primitive cell and folds its bands.", "r²SCAN can choose the wrong magnetic order, or give one to a crystal that really has none."], "caution": "Some of these results are doubtful; see the notes after them.", "values": {"formation_energy_eV_per_atom": -1.453, "energy_above_hull_meV_per_atom": 25, "cohesive_energy_eV_per_atom": 3.18, "band_gap_eV": 0.33, "gap_is_direct": false, "least_direct_gap_eV": 0.45, "density_g_per_cm3": 5.87, "volume_Å3_per_atom": 14.73, "magnetic_order": "antiferromagnetic", "kind_of_order_is_decided_in_this_method": true, "net_moment_μB_per_formula_unit": 0.0, "formation_energy_with_spin_orbit_eV_per_atom": -1.475, "band_gap_with_spin_orbit_eV": 0.26, "dimensions_of_bonding": 3, "is_polar": false, "nearest_neighbours_Å": {"Pt–F": 1.93, "Ag–F": 2.15}, "neighbours": {"Ag": "6 F (4 at 2.15 and 2 at 2.51 Å) [AgF₆ octahedron, uneven bonds, angles 77 to 103°]", "Pt": "6 F at 1.93 Å [PtF₆ octahedron]", "F1": "1 Pt at 1.93 Å and 1 Ag at 2.51 Å (Pt–F–Ag 137°)", "F2": "1 Pt at 1.93 Å and 1 Ag at 2.15 Å (Pt–F–Ag 138°)"}, "shortest_distances_of_other_pairs_Å": {"Ag–Pt": 3.81}, "lowest_mixture_of_other_formulas": [{"formula": "PtF4", "space_group": "Fdd2", "share_of_atoms": 0.625, "formation_energy_eV_per_atom": -1.44, "structure_is_from": "the Materials Project"}, {"formula": "AgF2", "space_group": "Pbca", "share_of_atoms": 0.375, "formation_energy_eV_per_atom": -1.328, "structure_is_from": "the Materials Project"}], "energy_above_that_mixture_meV_per_atom": -55}, "structure": {"cell": {"a": 10.354, "b": 5.65, "c": 5.107, "beta": 127.9}, "sites": [["Ag", "2a", 0, 0, 0], ["Pt", "2d", 0, 0.5, 0.5], ["F", "4i", 0.3031, 0, 0.4629], ["F", "8j", 0.0895, 0.2562, 0.8353]], "relaxed_in": "r²SCAN", "before_relaxation": {"source": "a calculated one from the Alexandria database", "space_group": "C2/m", "cell": {"a": 8.091, "b": 6.171, "c": 5.274, "beta": 114.69}, "sites": [["Ag", "2a", 0, 0, 0], ["Pt", "2d", 0, 0.5, 0.5], ["F", "4i", 0.2514, 0, 0.4664], ["F", "8j", 0.0814, 0.2797, 0.7937]]}}, "notes_on_the_results": {"notes": ["DFT reaches this structure both by itself and after a learned potential has taken the relaxation's first steps. No distortion of lower symmetry was looked for, except any that an order of spins or orbitals brings, so the crystal may be unstable against one.", "The crystal's relaxation moved far from the starting structure.", "Through its 6 F, Ag shares corners with 6 Pt. Through its 6 F, Pt shares corners with 6 Ag.", "The crystal lies 25 meV per atom above another structure of this formula, one built by analogy with a form of CuPtF₆, in space group P-1. That structure has a formation energy of −1.478 eV per atom and 13.6 Å³ per atom, and is listed with 16 atoms in its primitive cell. On its own mesh of k-points, that structure's gap is 0.3 eV in r²SCAN (a full calculation may find another magnetic order, and a gap that differs by about 1 eV).", "Spin–orbit coupling changes the gap by at most a third, and on average narrows the direct gaps by under a third of the least one, so the bands are taken not to be inverted by it.", "Without a U, the gap in r²SCAN of a compound with moments on an open d shell can be several times too narrow."]}, "run_times": {"relaxation_and_ground_state": ["The learned potential PET-MAD, first guess at the structure, which DFT may not use (8 atoms): 14 s on 4 vCPUs (Intel Xeon).", "Our DFT code, r²SCAN single point, 12 runs: from 7 s (8 atoms, 105 k-points, light settings) to 18 s (16 atoms, 60 k-points, spin-polarised, light settings) on 4 vCPUs (AMD EPYC), summing to 2.3 min.", "Our DFT code, r²SCAN single point, 7 runs (spin-polarised): from 7 s (16 atoms, 72 k-points, light settings) to 11 s (8 atoms, 384 k-points) on 16 vCPUs (AMD EPYC), summing to 61 s.", "Our DFT code, r²SCAN relaxation, 7 runs (spin-polarised): from 7 s (8 atoms, 80 k-points, 2 steps) to 26 s (8 atoms, 7×7×7 k-mesh, 12 steps) on 16 vCPUs (AMD EPYC), summing to 96 s.", "Our DFT code, r²SCAN single point with band energies, 4 runs (16 atoms, spin-polarised): from 9 s (60 k-points, bands at 15 k-points) to 22 s (160 k-points, bands at 168 k-points) on 16 vCPUs (AMD EPYC), summing to 59 s.", "Our DFT code, r²SCAN+SOC single point with band energies, 2 runs (16 atoms, 60 k-points): 24 s (bands at 15 k-points) and 25 s (with a search for the band edges over many further k-points) on 16 vCPUs (AMD EPYC).", "Together these used 81 vCPU-minutes."]}}